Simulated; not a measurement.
{"formula": "Sc2O3", "space_group": "Ia-3", "property": "the electronic and static permittivities, Born charges and optical vibrations at Γ", "method": {"name": "the dielectric response, starting from the crystal as relaxed in r²SCAN0", "program": "our DFT code", "run_in": "r²SCAN0", "as_run": ["Our DFT code calculated the response to a field and the vibrations at Γ by perturbation theory in r²SCAN0, for the relaxed crystal. The force constants come from a coarser k-mesh than usual, and are corrected by the change that r²SCAN shows between the two."], "by_quantity": ["birefringence: r²SCAN0, of the electrons alone, at long wavelengths; in size", "refractive index: r²SCAN0, of the electrons alone, at long wavelengths"], "in_general": "Perturbation theory gives the electronic permittivity and, except in most magnets, the Born charges. Where it can't take the ground state's functional, another stands in. Harmonic vibrations give the ions' part. Against measurements, r²SCAN's electronic permittivity was typically 5% off (HSE06's 2%), at worst 31% high or 66% low, and the top frequency 3%. Across 120 crystals, r²SCAN's static permittivity was typically 4% off below 20, and 21% above. Our DFT code gives the electrons' response and force constants. A repeat uses VASP. Our own scripts take slopes where runs give only forces or Berry phases, impose symmetry and sum rules, find the modes, and apply Gonze and Lee's formulas."}, "notes": ["Our DFT code calculated the response to a field and the vibrations at Γ by perturbation theory in r²SCAN0, for the relaxed crystal. The force constants come from a coarser k-mesh than usual, and are corrected by the change that r²SCAN shows between the two."], "structure": {"cell": {"a": 9.797}, "sites": [["Sc", "8a", 0, 0, 0], ["Sc", "24d", 0.2858, 0, 0.25], ["O", "48e", 0.0956, 0.1413, 0.6313]], "relaxed_in": "r²SCAN0", "starting_structure": "a measured one from the Crystallography Open Database"}, "values": {"electronic_permittivity": 3.75, "static_permittivity": 13.6, "refractive_index": 1.937, "birefringence": 0, "lowest_optical_vibration_at_Γ_in_cm⁻¹": 172, "highest_vibration_at_Γ_without_the_longitudinal_shift_in_cm⁻¹": 691, "highest_vibration_at_Γ_with_the_longitudinal_shift_in_cm⁻¹": 750}, "notes_on_the_results": {"notes": ["Electronic permittivity ε∞, with the ions held: 3.75. Well below the gap and above the vibrations, the mean gives a refractive index of 1.937.", "Born charges in e, as means over directions: Sc1 +3.74 (principal values +2.89, +4.17 and +4.17), Sc2 +3.63 (principal values +3.28, +3.50 and +4.11), O −2.44 (principal values −2.90, −2.26 and −2.16).", "Static permittivity, with the ions free and the cell held: 13.6. Of the 9.83 that the ions add to the mean, 3.03 comes from the vibration at 421 cm⁻¹ (kinetic energy 72% O and 28% Sc), 2.84 from that at 370 cm⁻¹ (78% O and 22% Sc) and 1.51 from that at 387 cm⁻¹ (53% O and 47% Sc). The lowest vibration that adds 0.1 or more is at 263 cm⁻¹ (94% Sc), and adds 0.22. The polar vibrations' mean frequency, weighted by what each adds and taken over inverse squares, is 376 cm⁻¹.", "Optical vibrations at Γ, without the longitudinal shift, run from 172 to 691 cm⁻¹, and number 117. The lowest one's kinetic energy is 86% Sc and 14% O, and the highest one's 89% O and 11% Sc. With the field that a long polar wave brings, the highest frequency in any direction is 750 cm⁻¹, and that vibration's kinetic energy is 69% O and 31% Sc."]}, "run_times": {"this_calculation": ["Our DFT code, r²SCAN0 DFPT Γ-point phonons with their ground state (40 atoms, 2×2×2 k-mesh): 19 min on 16 vCPUs (AMD EPYC).", "Our DFT code, r²SCAN DFPT Γ-point phonons with their ground state, 2 runs (40 atoms): 2.7 min (2×2×2 k-mesh) and 4.3 min (3×3×3 k-mesh) on 16 vCPUs (AMD EPYC).", "Our DFT code, r²SCAN0 single point (40 atoms, 2×2×2 k-mesh): 85 s on 16 vCPUs (Intel Xeon).", "Our DFT code, r²SCAN0 DFPT permittivity and Born charges with their ground state (40 atoms, 2×2×2 k-mesh): 2.8 min on 16 vCPUs (AMD EPYC).", "Together these used 8.0 vCPU-hours."]}}